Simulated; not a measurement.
{"formula": "Bi3GaO6", "space_group": "P2_1/c", "property": "band gap under pressure", "method": {"name": "r²SCAN, from cells of slightly less and more volume with the shape and atoms relaxed, at 0 K", "program": "dft", "known_error": "In our tests of r²SCAN on nine mostly stiff crystals without moments, the gap's dE/d ln V was on average 1.0 eV from the measured one and its dE/dP 7 meV per GPa, though a soft crystal's error per GPa can be many times that."}, "notes": ["The slopes leave out spin–orbit coupling, which can change them.", "The remaining notes are on the crystal's structure and ground state.", "With spin–orbit coupling a gap in r²SCAN is usually too narrow, so it needn't be nearer the real one than the gap without."], "caution": "Some of these results are doubtful; see the notes after them.", "values": {"gap_slope_with_pressure_meV_per_GPa": null, "gap_slope_with_log_volume_eV": null, "least_direct_gap_slope_with_log_volume_eV": -0.01, "hydrostatic_bulk_modulus_GPa": 140}, "structure": {"cell": {"a": 5.528, "b": 6.167, "c": 9.735, "beta": 123.3}, "sites": [["Bi", "2a", 0, 0, 0], ["Bi", "4e", 0.224, 0.038, 0.7351], ["Ga", "2d", 0.5, 0, 0.5], ["O", "4e", 0.1436, 0.157, 0.4604], ["O", "4e", 0.2692, 0.7195, 0.4229], ["O", "4e", 0.4046, 0.0608, 0.2731]], "relaxed_in": "r²SCAN", "starting_structure": "a calculated one from the Alexandria database"}, "ground_state": {"method": "r²SCAN", "program": "dft", "energy_above_hull_meV_per_atom": 116, "band_gap_eV": 2.55, "band_gap_with_spin_orbit_eV": 2.15, "magnetic_order": "none"}, "notes_on_the_results": {"notes": ["With 2% less and more volume (steps of 0.02 in ln V), and the shape and atoms relaxed, the pressure changes by +2.93 and −2.66 GPa, which is a bulk modulus of 140 GPa. Each 1% of volume changes a by 0.33%, b by 0.30% and c by 0.38%, and the angles too.", "The r²SCAN gap changes by +4 meV when squeezed and by −15 meV when stretched. Those make no single slope. The squeezed side alone gives a dE/d ln V of −0.18 eV and the stretched side −0.76, and neither counts as a result.", "The least direct gap changes by −1 meV when squeezed and by −2 meV when stretched, so its dE/d ln V is −0.01 eV and its dE/dP is 0.1 meV per GPa. The two sides differ, so that slope is rough.", "A slope of under 1 eV in the volume is within the method's error, so even its sign is unsure.", "The remaining notes are on the crystal's structure and ground state.", "Another structure of this formula, one from Alexandria in space group Cmc2_1, lies 58 meV per atom below the crystal.", "Without spin–orbit coupling, a wide gap in r²SCAN of an oxide of Bi is typically within about 10% of the measured edge of absorption."]}, "run_times": {"this_property": ["r²SCAN relaxation in a fixed cell, 7 runs (20 atoms, 140 k-points): from 13 s (4 steps) to 38 s (6 steps) on 16 vCPUs, summing to 3.1 min.", "r²SCAN single point with band energies, 3 runs (20 atoms, 36 k-points): from 12 s to 13 s (both of those: bands at 59 k-points) on 16 vCPUs (AMD EPYC), summing to 37 s.", "Together these used 60 vCPU-minutes."]}}